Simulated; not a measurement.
{"step": "Al(EtCp)I* → Al(EtCp)* + I*", "abbreviations": {"EtCp": "ethylcyclopentadienyl, C7H9"}, "face": "NiAl(100)", "about": "Part of a network of reactions for the thermal atomic layer deposition of NiAl on itself. The slab was cut from the crystal at rev-vdW-DF2's lattice (a = 2.881 Å), and is 8.6 Å thick, with its lowest 57% of atoms held and Al outermost. In rev-vdW-DF2 its surface energy is 26% above that of the lowest face that was tried, (110), at chemical potentials midway between those of the film's equilibria with its two neighbouring solids. In rev-vdW-DF2's tests of this slab with Cl, CO and an adatom, a finer k-mesh than the energies' moved an energy of adsorption by up to 0.02 eV (1.4%), a wider cell (where the site was the same) by 0.007 eV (0.4%), and more held layers by 0.03 eV (1.9%), where the percentages are of those energies' mean size.", "method": "Plane-wave PAW DFT in our DFT code. rev-vdW-DF2 made the structures and vibrations, from starts that learned potentials proposed, and r²SCAN+rVV10, optB88-vdW and RPBE are single points on those structures. optB88-vdW is close kin to rev-vdW-DF2, so their agreement shows little, and RPBE has no dispersion, so it binds large fragments too weakly. A star marks what is adsorbed. Each fragment is alone in its cell on a clean face, where a film that grows is crowded and rough. Energies are electronic, with no zero-point energy unless they say so. The slab is Al48Ni36, with its lowest 48 atoms held, in a cell of 1.00 nm² by 27.5 Å, with a dipole correction. Its k-mesh is 2×2 shifted for structures and 3×3 shifted for energies, which are extrapolated from a Gaussian smearing of 0.2 eV. Each energy had a search for lower electronic states. rev-vdW-DF2's also tested for a magnet, and the other methods have spin only where it found one. Wavenumbers are with the slab held still, so by the reduced mass the stretch of a bond to one of its atoms is too low, by up to about half where that atom is much the lighter. Reactants and products are each at their lowest found, and apart, from runs that aren't among those timed here. Atoms count as bonded within 1.22 times the sum of their covalent radii plus 0.1 Å, and hollows of different stacking aren't told apart.", "search": "The learned potential PET-MAD began 18 scans and 40 guesses with the bonds half made, and refined the lowest, which it also tried at 24 other places. Another learned potential climbed from 32 copies of the lowest tops. DFT tried 3 of the lowest paths, and a lower one may exist. Moves between sites and conformers are taken to be faster than the step. One calculator jumped between all these structures, which is the likely cause of any warning on its trajectory's energy.", "known_errors": ["Against 15 barriers of small molecules on Ru, Rh, Ir and NiAl, derived from measurements (three are those of functionals that match molecular beams, one of them RPBE), the mean absolute error was 0.41 eV (46% of the mean size) in rev-vdW-DF2, 0.50 (55%) in r²SCAN+rVV10, 0.35 (39%) in optB88-vdW and 0.16 (18%) in RPBE. On average rev-vdW-DF2 put the 7 from the gas 0.56 eV (77%) too low, the 5 splittings on the surface 0.29 eV (31%) too low and the 3 recombinations 0.28 eV (22%) too high. In rev-vdW-DF2, 29 differences between them of over 0.2 eV (0.87 on average) were 58% off, and 86% had the right sign. So rev-vdW-DF2 missed our pass mark (0.2 eV and 25%, with differences under 50% off and 85% right in sign). RPBE met it. Trends between faces are barely tested. No measured case had a halogen, a precursor or a large ligand, or was on Mo or a silicide.", "In all 26 whole reactions that were checked against tabulated enthalpies (of metal halides, carbonyls and RuO₄), all four methods put the way from the gaseous precursor to the film too far uphill, by a mean 1.6 to 1.9 eV a molecule (47% to 57% of the mean size). Their spread doesn't show this error, and how it's shared among the steps is unknown.", "A random 162 steps were searched again on PET-MAD alone, about three times as hard and from another seed. In rev-vdW-DF2 its top was over 0.1 eV lower (about 14% of a typical barrier) in 24, and that much higher in 11. Only 10 of the lower ones were converged saddles that lead to the products, and those were at most 0.5 eV lower.", "As a test of the program alone, VASP made r²SCAN+rVV10 single points on the same structures for 1099 steps of smaller fragments without spin. Its barriers differed from our DFT code's by a mean 0.004 eV (0.6% of their mean size), and by at most 0.03."], "outcome": "The top is a saddle that was converged on DFT's forces, with a negative curvature along its mode. DFT relaxations from its two sides gave the structures before and after it. Those could stop at 0.05 eV/Å, so either may be a shelf and no true minimum.", "top_above_the_reactants_eV": {"rev-vdW-DF2": 0.15, "r²SCAN+rVV10": 0.15, "optB88-vdW": 0.18, "RPBE": 0.18, "range": "0.03 eV, 18% of their mean size (0.03 eV without RPBE)"}, "reaction_energy_eV": {"rev-vdW-DF2": -0.33, "r²SCAN+rVV10": -0.35, "optB88-vdW": -0.32, "RPBE": -0.38, "range": "0.06 eV, 17% of their mean size (0.03 eV without RPBE)", "signs": "agree"}, "rates": {"about": "By transition-state theory, at kT/h over the highest in free energy of the top and the two sides, with no tunnelling, diffusion or count of equivalent paths. Where two fragments meet, a constant is per site, and is to be multiplied by both coverages. The adsorbate's atoms vibrate harmonically on a rigid slab, with imaginary modes and those under 50 cm⁻¹ raised to that, which understates the entropy of what is loosely bound.", "°C": [200, 300, 400], "forward": {"rev-vdW-DF2_zero_point_change_to_the_top_eV": -0.02, "rev-vdW-DF2_prefactor_over_the_top_at_300_°C_per_s": "4.9e+12", "log10_rate_constant_per_s": {"rev-vdW-DF2": [11.2, 11.5, 11.7], "r²SCAN+rVV10": [11.3, 11.6, 11.7], "optB88-vdW": [10.9, 11.3, 11.5], "RPBE": [10.9, 11.3, 11.5], "range": [0.4, 0.3, 0.2], "range_without_RPBE": [0.4, 0.3, 0.2]}}, "backward": {"rev-vdW-DF2_zero_point_change_to_the_top_eV": 0.0, "rev-vdW-DF2_prefactor_over_the_top_at_300_°C_per_s": "5.9e+12", "log10_rate_constant_per_s": {"rev-vdW-DF2": [7.6, 8.5, 9.2], "r²SCAN+rVV10": [7.5, 8.5, 9.1], "optB88-vdW": [7.5, 8.4, 9.1], "RPBE": [6.8, 7.9, 8.6], "range": [0.8, 0.6, 0.6], "range_without_RPBE": [0.1, 0.1, 0.1]}}}, "in_rev-vdW-DF2": {"apart": {"Al(EtCp)I*": "Al to 3 Al; C to 1 Al (×4); I to 1 Al", "Al(EtCp)*": "Al to 4 Al; C to 1 Al (×4)", "I*": "I to 2 Al"}, "along_the_path": {"before": {"eV_against_the_top_on_the_structures_mesh": -0.17, "parting_Al1–I18_Å": 2.73, "bonded": "Al to 3 Al; C to 1 Al (×4); I to 1 Al"}, "top": {"eV_against_the_top_on_the_structures_mesh": 0.0, "parting_Al1–I18_Å": 3.36, "bonded": "Al to 4 Al; C to 1 Al (×4); I to 2 Al"}, "after": {"eV_against_the_top_on_the_structures_mesh": -0.35, "parting_Al1–I18_Å": 4.51, "bonded": "Al to 4 Al; C to 1 Al (×4); I to 2 Al"}}, "at_the_top": {"bonds_to_the_slab_Å": {"Al1–Al(s)": [2.54, 2.85, 2.92, 3.13], "C9–Al(s)": [2.12], "C10–Al(s)": [2.04], "C12–Al(s)": [2.03], "C14–Al(s)": [2.06], "I18–Al(s)": [2.85, 2.96]}, "own_bonds_Å": {"C2–C6": 1.53, "C6–C9": 1.53, "C9–C10": 1.57, "C10–C12": 1.57, "C12–C14": 1.56, "Al1–C16": 1.97, "C9–C16": 1.54, "C14–C16": 1.53}, "bader_charge_e": -3.16, "bader_charges_e": {"Al1": 0.63, "C2": 0.03, "C6": 0.04, "C9": -0.58, "C10": -0.62, "C12": -0.61, "C14": -0.59, "C16": -0.63, "I18": -0.67}, "work_function_eV": {"clean": 4.22, "with_it": 4.1}, "largest_move_of_a_slab_atom_Å": 0.14, "wavenumbers_cm-1": "19i 42 60 76 95 118 128 128 180 192 218 235 280 339 391 463 506 555 566 655 703 737 763 818 868 892 914 931 963 977 990 1016 1034 1084 1105 1129 1156 1185 1200 1267 1293 1352 1403 1442 1445 2858 2882 2888 2910 2914 2944 2955 3005 3010", "structure_Å": "Al1 0.00 0.00 1.95; C2 -0.36 3.56 4.32; H3 -1.28 3.96 4.78; H4 0.39 4.36 4.35; H5 0.00 2.74 4.96; C6 -0.65 3.09 2.89; H7 -1.45 2.32 2.93; H8 -1.09 3.94 2.34; C9 0.54 2.55 2.10; C10 1.71 3.57 1.87; H11 1.73 4.29 2.70; C12 3.03 2.73 1.87; H13 3.66 3.02 2.73; C14 2.57 1.25 1.99; H15 3.31 0.62 2.51; C16 1.23 1.32 2.73; H17 1.35 1.40 3.83; I18 2.00 -2.64 2.49; Al(s) -1.68 -0.25 0.07; Al(s) -0.01 2.24 0.07; Al(s) 2.42 0.59 0.05; Al(s) 0.80 -1.81 -0.09; Al(s) 1.57 4.55 0.09; Al(s) 3.96 2.97 0.08; Al(s) 3.14 -3.38 -0.03"}}, "doubts": ["Some of these results are doubtful; see the notes after them."], "notes_on_the_results": {"doubts": ["Al(EtCp)I* has a ring that lies on the slab, and holds its Al by only one carbon, so it's well on the way to splitting.", "Al(EtCp)* has a ring that lies on the slab, and holds its Al by only one carbon, so it's well on the way to splitting."]}, "run_times": ["a search for a fragment's poses with the learned potential PET-MAD (102 atoms): 656 s on 16 vCPUs (AMD EPYC).", "a search for a step's saddles with the learned potential PET-MAD (102 atoms): 1,743 s on 16 vCPUs (Intel Xeon).", "rev-vdW-DF2 search for a saddle and its ends in our DFT code, with the learned potential PET-MAD choosing the steps, 2 runs (102 atoms): 472 to 903 s each on 16 vCPUs (Intel Xeon).", "rev-vdW-DF2 relaxation of a slab in our DFT code (84 atoms): 53 s on 16 vCPUs (Intel Xeon).", "rev-vdW-DF2 single point on a slab in our DFT code, with a search for lower electronic states, 3 runs (84 to 102 atoms): 37 to 334 s each on 16 vCPUs (AMD EPYC, Intel Xeon).", "r²SCAN+rVV10 single point on a slab in our DFT code, with a search for lower electronic states, 2 runs (84 to 102 atoms): 130 to 146 s each on 16 vCPUs (AMD EPYC).", "optB88-vdW single point on a slab in our DFT code, with a search for lower electronic states, 2 runs (84 to 102 atoms): 73 to 97 s each on 16 vCPUs (Intel Xeon).", "RPBE single point on a slab in our DFT code, with a search for lower electronic states, 2 runs (84 to 102 atoms): 36 to 44 s each on 16 vCPUs (AMD EPYC, Intel Xeon).", "searches for saddles and their ends with a learned potential, and not DFT (102 atoms): 27 s on one shared H100.", "rev-vdW-DF2 force constants of an adsorbate by finite differences in our DFT code, 3 runs (102 atoms): 577 to 738 s each on 16 vCPUs (AMD EPYC, Intel Xeon)."]}